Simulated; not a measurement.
{"formula": "Mo2CrSi", "space_group": "P4_2/mmc", "property": "relaxed structure and formation energy", "method": {"name": "r²SCAN", "program": "dft", "known_error": "On magnetic metals in our tests, it missed measured formation enthalpies by 0.08 eV per atom and volumes by 2% on average. Its competing phases and elements may have used any of our builds. Put on one zero, their energies agreed within 0.13 meV per atom in nine of ten, but about one magnetic run in fifty ended in another state."}, "notes": ["A learned potential took the relaxation's first steps, and DFT finished it. No distortion of lower symmetry was looked for, except any that an order of spins or orbitals brings, so the crystal may be unstable against one.", "The hull is built from a list of measured and predicted phases of these elements, in the same method. Most of those were relaxed by a learned potential and then loosely by DFT, which in a few left the potential's cell as it was.", "In our tests the cohesive energies of 22 transition metals missed by 0.4 eV per atom on average, and a compound carries its elements' errors in proportion.", "The states at the Fermi level are averaged over about 0.1 eV.", "The formation energy is relative to bcc Mo, antiferromagnetic bcc Cr and diamond Si.", "Our list of phases has no other structure of this formula, so none was compared.", "r²SCAN puts the magnetic metals Cr, Fe and Co too low in energy beside many of their compounds, so one that has been made can seem unstable, most of all where that element is among its competing phases. In our tests, the formation energies of CoSb, Co₂P, Zr₂Co, HfCo₂, FeGe, FeSi and Cr₃Si lay about 0.1 to 0.2 eV per atom above measured ones, but those of Pt's alloys with Cr or Fe (CrPt₃, FePt, FePt₃ and Fe₃Pt) lay about as far below.", "r²SCAN can give a metal moments that are too large, or that the real one lacks, and can choose the wrong order."], "values": {"formation_energy_eV_per_atom": -0.227, "energy_above_hull_meV_per_atom": 63, "cohesive_energy_eV_per_atom": 5.08, "band_gap_eV": 0.0, "states_at_fermi_level_per_eV_per_atom": 0.48, "unenhanced_sommerfeld_coefficient_mJ_per_K2_per_mol_of_atoms": 1.13, "density_g_per_cm3": 8.1, "volume_Å3_per_atom": 13.95, "magnetic_order": "antiferromagnetic", "kind_of_order_is_decided_in_this_method": true, "net_moment_μB_per_formula_unit": 0.0, "dimensions_of_bonding": 3, "is_polar": false, "nearest_neighbours_Å": {"Cr–Cr": 2.36, "Mo–Mo": 2.4, "Mo–Si": 2.65}, "neighbours": {"Mo": "6 Mo (1 at 2.40, 1 at 2.46 and 4 at 2.93 Å), 4 Si (2 at 2.65 and 2 at 2.72 Å) and 4 Cr at 2.96 Å", "Cr": "2 Cr at 2.36 Å (180° apart), 4 Si at 2.70 Å and 8 Mo at 2.96 Å", "Si": "8 Mo (4 at 2.65 and 4 at 2.72 Å) and 4 Cr at 2.70 Å [icosahedron]"}, "lowest_mixture_of_other_formulas": [{"formula": "Mo3Si", "space_group": "Pm-3n", "share_of_atoms": 0.4, "formation_energy_eV_per_atom": -0.329, "structure_is_from": "the Materials Project"}, {"formula": "Mo4CrSi3", "space_group": "I4/mcm", "share_of_atoms": 0.4, "formation_energy_eV_per_atom": -0.395, "structure_is_by_analogy": true}, {"formula": "Cr", "share_of_atoms": 0.2}], "energy_above_that_mixture_meV_per_atom": 63}, "structure": {"cell": {"a": 4.858, "c": 4.728}, "sites": [["Mo", "4j", 0.253, 0, 0], ["Cr", "2f", 0.5, 0.5, 0.25], ["Si", "2c", 0, 0.5, 0]], "relaxed_in": "r²SCAN", "before_relaxation": {"source": "a calculated one from the Open Quantum Materials Database", "space_group": "P4_2/mmc", "cell": {"a": 4.856, "c": 4.713}, "sites": [["Mo", "4j", 0.2526, 0, 0], ["Cr", "2f", 0.5, 0.5, 0.25], ["Si", "2c", 0, 0.5, 0]]}}, "run_times": {"relaxation_and_ground_state": ["The learned potential PET-OMat, first guess at the structure, which DFT may not use (8 atoms): 6 s on 4 vCPUs (AMD EPYC).", "r²SCAN single point, 14 runs: from 7 s (8 atoms, 384 k-points, light settings) to 34 s (16 atoms, 180 k-points, spin-polarised, light settings) on 4 vCPUs (Intel Xeon), summing to 4.5 min.", "r²SCAN single point, 12 runs (spin-polarised): from 11 s (16 atoms, 192 k-points, light settings) to 74 s (32 atoms, 224 k-points) on 16 vCPUs, summing to 4.6 min.", "r²SCAN relaxation (8 atoms, 360 k-points, 5 steps): 13 s on 4 vCPUs (Intel Xeon).", "r²SCAN relaxation, 13 runs: from 7 s (8 atoms, 288 k-points, spin-polarised, 7 steps) to 75 s (16 atoms, 144 k-points, spin-polarised, 17 steps) on 16 vCPUs, summing to 5.8 min.", "r²SCAN single point with band energies (8 atoms, 896 k-points, bands at 193 k-points, spin-polarised): 12 s on 16 vCPUs (Intel Xeon).", "Together these used 3.2 vCPU-hours."]}}